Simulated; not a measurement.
{"film": "amorphous In–Ga–Zn oxide (In:Ga:Zn = 5:1:6)", "defect": "an oxygen vacancy", "method": "Plane-wave PAW DFT in VASP 6.6.1, with the potentials In_d, Ga_d_GW, Zn, O and H, at 450 eV, in a periodic amorphous cell of about 72 metal atoms, made self-consistent at the one k-point (¼, ¼, ¼). Each run begins with a rough one in PBEsol, which in a charged cell gives a BRMIX warning, as it starts from neutral atoms. Every run is a single point at a structure that r²SCAN relaxed in our DFT code, in a cell that a learned potential had quenched. A defect's structure is a minimum from a search about one site. It needn't be the lowest there, nor its charge the stable one. The cell has one defect for about 100 O, and a uniform background cancels any charge. Its O are matched to the perfect film's by the least movement, which also names any vacant site, and a distance from the defect is from the nearest of that site and its H. r²SCAN and LAK are meta-GGAs, and HSE06 is a screened hybrid. A hyperfine coupling, as ESR or ENDOR sees it, is between the cell's one unpaired electron and a nucleus, with the atoms at rest, scalar relativity and no spin–orbit coupling. It has an isotropic (Fermi contact) part and a dipolar one, and its principal values include both. The core's polarisation is included for O, and left out for the metals. The nuclear g-factors are 5.586 for ¹H, −0.758 for ¹⁷O, 1.231 for ¹¹⁵In, 1.344 for ⁶⁹Ga and 0.350 for ⁶⁷Zn, from PySCF's table. An atom's spin is that within its own sphere, so the atoms' spins add up to less than one, and H's small sphere holds only about 37% of a neutral H atom's. The spread is the share of the atoms over which the spin lies, by the participation ratio of their spins' sizes. The pattern's standard deviation is that in field of all the ESR lines together, resolved splittings included, from the couplings of all the cell's In, Ga and H, taken as those isotopes, over all directions, at a g of 2 and in a much greater field. It isn't one line's width, and where one nucleus gives most of it, ESR may see separate lines. In, Ga and Zn count as bonded to O within 2.65, 2.35 and 2.5 Å, and to H within 2.45, 2.2 and 2.25, and H to O within 1.3.", "film's_making": "The film is modelled by 7 cubic, periodic and stoichiometric cells of 162 atoms, with no surface and no hydrogen of their own. A learned potential cooled each from a melt, at 10 K/ps from 1,900 to 700 K, at no pressure. 1 more of this film's cells was dropped for beginning to crystallise. r²SCAN relaxed the cells to zero pressure, though a cube keeps a shear stress of about 1 GPa, and aged them: it put a vacancy (neutral, and +2) or a proton at each O, or a hydride beside each metal atom, relaxed, undid that and relaxed again, and kept any form that was over 0.04 eV lower with no O–O or metal–metal bond. A wider search can still find lower ones. A sputtered or ALD film isn't made so, and its structure may differ.", "known_errors": "Such a form is almost never the stable one, and many sites have none. Of about 2,100, 99% lay over the mean of the two neighbouring charges in HSE06, and a neutral H atom by 1.7 to 3.2 eV. In eight small radicals in r²SCAN, each element's largest principal values were on average within 3% of those of PySCF with all electrons. In another, whose spin lies in a p orbital of O, r²SCAN's isotropic part there was 50% too large, and HSE06's 4%. At a Zn with spin in its d shell, the core's term that is left out can exceed the isotropic coupling. In six defects' cells in r²SCAN, four k-points moved the largest isotropic coupling by at most 3%, though in three the gap closed, so a larger cell, which wasn't tried, might not hold the electron so. LAK's and HSE06's values are at r²SCAN's structure, and would differ at their own. No second code has repeated a film.", "lab_check": "Against the largest principal values at ten nuclei, of interstitial Zn in ZnSe, H in CaF₂, muonium in MgO and the radicals ZnH, GaO and InO, HSE06's median miss was 5%, with eight within 30%, which passes our bars of 15% and three quarters. r²SCAN's was 5%, and LAK's 6%. But the only Ga and In among them, in GaO and InO, were 46 and 68% too small in HSE06, 30 and 44% in r²SCAN, and 10 and 12% in LAK. We found no measured coupling of a vacancy, or in a film.", "series": "Hyperfine couplings: oxygen vacancies in amorphous In–Ga–Zn oxide (In:Ga:Zn = 5:1:6)", "cell": {"name": "cell 4, site 151", "atoms_with_no_defect": "In30 Ga6 Zn36 O90", "side_Å": 12.75, "film's_density_g/cm³": 6.14}, "charge": "+1", "metals_about_the_vacant_site_in_the_perfect_film": "In2Ga", "electrons": "one more than O²⁻, OH⁻, H⁻ and H₂ need", "spin's_spread": {"r²SCAN": 0.061, "LAK": 0.059, "HSE06": 0.052}, "atom_with_the_most_spin_in_its_sphere": {"r²SCAN": "In 29", "LAK": "In 29", "HSE06": "In 29"}, "nuclei,_which_are_any_H_and_the_atoms_with_the_most_spin_or_contact_density": [{"nucleus": "¹¹⁵In of atom 29", "neighbours": "O at 2.05, 2.07, 2.14 and 2.53 Å; nearest metal Ga at 2.83 Å", "from_the_defect_Å": 1.96, "in_the_perfect_film": "O at 2.03, 2.05, 2.06 and 2.10 Å; nearest metal Zn at 3.14 Å", "moved_from_there_Å": 0.18, "spin_in_s,_p_and_d": {"r²SCAN": "0.047 0.079 0.011", "LAK": "0.051 0.089 0.009", "HSE06": "0.061 0.084 0.012"}, "isotropic_coupling_MHz": {"r²SCAN": 1386, "LAK": 1428, "HSE06": 1630}, "principal_values_MHz": {"r²SCAN": [1297, 1302, 1560], "LAK": [1332, 1338, 1614], "HSE06": [1530, 1536, 1822]}}, {"nucleus": "⁶⁹Ga of atom 30", "neighbours": "O at 1.81, 1.84 and 1.85 Å; nearest metal In at 2.83 Å", "from_the_defect_Å": 1.6, "in_the_perfect_film": "O at 1.80, 1.82, 1.84 and 1.92 Å; nearest metal In at 2.96 Å", "moved_from_there_Å": 0.28, "spin_in_s,_p_and_d": {"r²SCAN": "0.035 0.077 0.016", "LAK": "0.037 0.078 0.016", "HSE06": "0.038 0.083 0.018"}, "isotropic_coupling_MHz": {"r²SCAN": 633, "LAK": 663, "HSE06": 678}, "principal_values_MHz": {"r²SCAN": [575, 578, 746], "LAK": [600, 603, 786], "HSE06": [616, 620, 797]}}, {"nucleus": "¹⁷O of atom 103", "neighbours_(and_how_many_O_each_metal_has)": "Zn at 1.95 Å (4 O), Zn at 2.06 Å (4 O), In at 2.14 Å (4 O), In at 2.24 Å (6 O)", "from_the_defect_Å": 2.94, "in_the_perfect_film": "Zn at 1.92 Å (4 O), Zn at 2.04 Å (4 O), In at 2.10 Å (4 O), In at 2.26 Å (6 O)", "moved_from_there_Å": 0.14, "spin_in_s,_p_and_d": {"r²SCAN": "0.003 0.058 0.000", "LAK": "0.003 0.059 0.000", "HSE06": "0.003 0.055 0.000"}, "isotropic_coupling_MHz": {"r²SCAN": -21.7, "HSE06": -22.4}, "principal_values_MHz": {"r²SCAN": [-10.4, -10.5, -44.1], "LAK": [-13.8, -14.1, -46.0], "HSE06": [-11.6, -11.8, -43.9]}}, {"nucleus": "¹⁷O of atom 84", "neighbours_(and_how_many_O_each_metal_has)": "Ga at 1.81 Å (3 O), Zn at 2.01 Å (5 O), Zn at 2.03 Å (4 O), Zn at 2.42 Å (5 O)", "from_the_defect_Å": 2.6, "in_the_perfect_film": "Ga at 1.82 Å (4 O), Zn at 2.06 Å (5 O), Zn at 2.07 Å (5 O), Zn at 2.10 Å (4 O)", "moved_from_there_Å": 0.28, "spin_in_s,_p_and_d": {"r²SCAN": "0.002 0.057 0.000", "LAK": "0.003 0.060 0.000", "HSE06": "0.003 0.054 0.000"}, "isotropic_coupling_MHz": {"r²SCAN": -20.0, "HSE06": -18.9}, "principal_values_MHz": {"r²SCAN": [-8.2, -8.7, -43.2], "LAK": [-11.0, -11.5, -45.7], "HSE06": [-7.6, -8.0, -41.1]}}, {"nucleus": "¹¹⁵In of atom 18", "neighbours": "O at 2.11, 2.13, 2.14, 2.14 and 2.33 Å; nearest metal Zn at 3.02 Å", "from_the_defect_Å": 5.2, "in_the_perfect_film": "O at 2.04, 2.09, 2.11 and 2.12 Å; nearest metal Zn at 3.28 Å", "moved_from_there_Å": 0.22, "spin_in_s,_p_and_d": {"r²SCAN": "0.001 0.001 0.001", "LAK": "0.001 0.002 0.001", "HSE06": "0.001 0.001 0.001"}, "isotropic_coupling_MHz": {"r²SCAN": 19.9, "LAK": 17.6, "HSE06": 21.5}, "principal_values_MHz": {"r²SCAN": [17.3, 17.8], "LAK": [15.0, 15.4, 22.4], "HSE06": [19.1, 19.3, 26.2]}}, {"nucleus": "¹¹⁵In of atom 12", "neighbours": "O at 2.08, 2.11, 2.12, 2.13 and 2.19 Å; nearest metal Ga at 3.07 Å", "from_the_defect_Å": 4.79, "in_the_perfect_film": "O at 2.07, 2.09, 2.11, 2.12 and 2.18 Å; nearest metal Ga at 3.02 Å", "moved_from_there_Å": 0.13, "spin_in_s,_p_and_d": {"r²SCAN": "0.001 0.001 0.001", "LAK": "0.001 0.001 0.001", "HSE06": "0.001 0.001 0.001"}, "isotropic_coupling_MHz": {"r²SCAN": 24.7, "LAK": 23.6, "HSE06": 23.1}, "principal_values_MHz": {"r²SCAN": [22.0, 22.8, 29.2], "LAK": [21.0, 21.5, 28.3], "HSE06": [20.6, 20.9, 27.8]}}], "ESR_pattern's_standard_deviation_mT": {"whole": {"r²SCAN": 145.1, "LAK": 149.6, "HSE06": 170.0}, "without_the_nucleus_that_adds_most": {"r²SCAN": 25.8, "LAK": 27.0, "HSE06": 27.5}}, "run_times": ["r²SCAN single point with spin, and hyperfine couplings, in VASP (161 atoms): 2,310 s on 16 vCPUs (AMD EPYC).", "LAK single point with spin, and hyperfine couplings, in VASP (161 atoms): 3,239 s on 16 vCPUs (AMD EPYC).", "HSE06 single point with spin, and hyperfine couplings, in VASP (161 atoms): 3,556 s on 32 vCPUs (Intel Xeon)."]}